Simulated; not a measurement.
{"formula": "TiNiPtIn", "space_group": "F-43m", "property": "optical response and colour of a metal", "method": {"name": "r²SCAN", "program": "dft", "known_error": "In our tests on 21 metals, its reflectance near 633 nm missed the measured one by 4 percentage points in the median, but by 19 to 28 in copper, TiN and AuAl₂, and in an earlier test by 38 in VN."}, "notes": ["The spectrum is that of independent particles, without local fields or spin–orbit coupling. The free electrons' damping isn't calculated, but taken as 0.1 eV. The transitions between bands are smeared by 0.1 eV, and their lifetimes, which would smooth peaks and dips, are left out.", "A reflectance is a flat surface's at normal incidence, and the colour is that of its mirror reflection in daylight. They and ε are means over polarisations. The film is free-standing and has that mean ε, and the sunlight is AM1.5G. The sphere is far smaller than the wavelength, and a value for a range is a mean over photon energy. The dip is the lowest clear local minimum from 390 to 750 nm, and its place is only rough.", "The lowest plasmon is taken as the first energy at which ε₁ rises through zero with an ε₂ under 2, or under 5 if that zero is sharp. The strongest peak of energy loss can lie far higher. Over 8 eV ε₁ often grazes zero, so the plasmon can be many eV wide, and another zero could have counted. Its energy hasn't been tested against measurement."], "structure": {"cell": {"a": 6.272}, "sites": [["Ti", "4a", 0, 0, 0], ["Ni", "4c", 0.25, 0.25, 0.25], ["Pt", "4d", 0.75, 0.75, 0.75], ["In", "4b", 0.5, 0.5, 0.5]], "relaxed_in": "r²SCAN", "starting_structure": "a calculated one from the Open Quantum Materials Database"}, "values": {"unscreened_plasma_energy_of_free_electrons_eV": 3.93, "lowest_plasmon_eV": 13.6, "interband_onset_eV": null, "reflectance_percent": {"450 nm": 50, "550 nm": 47, "633 nm": 53, "650 nm": 52}, "permittivity_at_633_nm": {"ε1": 5.5, "ε2": 23}, "dip_in_reflectance": {"wavelength_nm": 570, "reflectance_percent": 46}, "interband_ε2": {"0.5 eV": 49, "0.75 eV": 46, "1 eV": 20, "1.25 eV": 15, "1.5 eV": 16, "2 eV": 21, "3 eV": 21, "5 eV": 11}, "colour_CIELAB": {"L*": 75, "a*": 3, "b*": -2, "C*": 4}, "sunlight_absorbed_by_an_opaque_piece_percent": 47, "daylight_through_a_10_nm_film_percent": 24, "absorption_of_a_small_sphere_in_water_um2_per_um3": {"400 to 700 nm": 11, "700 to 1350 nm": 6.6}, "mean_interband_ε2_from_800_to_2500_nm": 29}, "ground_state": {"method": "r²SCAN", "program": "dft", "energy_above_hull_meV_per_atom": 103, "magnetic_order": "none"}, "notes_on_the_results": {"notes": ["The mean ε₁ first rises through zero at 1.22 eV, but with an ε₂ of 16 that is too damped to count as a plasmon. The lowest zero that is sharp, or has little loss, is the plasmon at 13.60 eV.", "Up to 8 eV, the mean ε₂ of the transitions between bands has local peaks of 23 at 1.9 eV and 13 at 5.2 eV. It is already over 1 at 0.3 eV, the lowest energy that is looked at, so no onset is given. A clear window, in which it stays under 1 just above the plasmon, is looked for only where the plasmon lies under 5 eV.", "Between 0.5 and 5 eV, a small sphere of it in water absorbs with its most prominent peak at 4.28 eV, where its cross-section for each volume is 53 μm² per μm³ and ε is −0.98 + 7.9i. The sphere's plasmon needs ε₁ near −3.5 and a small ε₂."]}, "run_times": {"this_property": ["r²SCAN single point with independent-particle optics (4 atoms, 1,024 k-points, 67 bands, k·p interpolation between the k-points): 20 s on 4 vCPUs (AMD EPYC)."]}}